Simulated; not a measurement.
{"formula": "Sn2(SO4)F2·H2O", "space_group": "P2_1/c", "property": "relaxed structure and formation energy", "method": {"name": "r²SCAN+rVV10", "program": "dft", "known_error": "On layered crystals in our tests, it missed measured formation enthalpies by 0.08 eV per atom and volumes by 1.9% on average. Its competing phases and elements may have used any of our builds. Put on one zero, their energies agreed within 0.13 meV per atom in nine of ten, but about one magnetic run in fifty ended in another state."}, "notes": ["A learned potential took the relaxation's first steps, and DFT finished it. No distortion of lower symmetry was looked for, except any that an order of spins or orbitals brings, so the crystal may be unstable against one.", "The values with spin–orbit coupling rest on a further run, with no atom moved. All the others leave it out.", "The hull is built from a list of measured and predicted phases of these elements, in the same method. Most of those were relaxed by a learned potential and then loosely by DFT, which in a few left the potential's cell as it was.", "A label such as Sn1 counts that element's sites, in the structure's order.", "Our list of phases has no other structure of this formula, so none was compared.", "The gap in r²SCAN+rVV10 is typically 20 to 30% too narrow, by our tests."], "structure": {"cell": {"a": 6.911, "b": 12.603, "c": 7.169, "beta": 90.5}, "sites": [["Sn", "4e", 0.1708, 0.1801, 0.1609], ["Sn", "4e", 0.2603, 0.0166, 0.6735], ["H", "4e", 0.4415, 0.6803, 0.452], ["H", "4e", 0.446, 0.732, 0.2512], ["S", "4e", 0.2582, 0.5857, 0.7312], ["O", "4e", 0.081, 0.5906, 0.8421], ["O", "4e", 0.2485, 0.0024, 0.0933], ["O", "4e", 0.2924, 0.6863, 0.6309], ["O", "4e", 0.4222, 0.566, 0.8652], ["O", "4e", 0.4864, 0.1806, 0.1671], ["F", "4e", 0.2418, 0.1333, 0.4589], ["F", "4e", 0.2697, 0.1627, 0.8374]], "relaxed_in": "r²SCAN+rVV10", "before_relaxation": {"source": "a calculated one from the Materials Project", "space_group": "P2_1/c", "cell": {"a": 7.113, "b": 13.037, "c": 7.325, "beta": 90.97}, "sites": [["Sn", "4e", 0.1787, 0.181, 0.1545], ["Sn", "4e", 0.2607, 0.0203, 0.6704], ["H", "4e", 0.4379, 0.6813, 0.4503], ["H", "4e", 0.4452, 0.737, 0.2541], ["S", "4e", 0.2583, 0.5813, 0.7252], ["O", "4e", 0.0859, 0.5841, 0.8361], ["O", "4e", 0.248, 0.0039, 0.088], ["O", "4e", 0.2891, 0.68, 0.6275], ["O", "4e", 0.4206, 0.563, 0.857], ["O", "4e", 0.4924, 0.1839, 0.1679], ["F", "4e", 0.2382, 0.1382, 0.4632], ["F", "4e", 0.2636, 0.1628, 0.8409]]}}, "values": {"formation_energy_eV_per_atom": -1.646, "energy_above_hull_meV_per_atom": 81, "cohesive_energy_eV_per_atom": 4.2, "band_gap_eV": 4.11, "gap_is_direct": false, "least_direct_gap_eV": 4.24, "density_g_per_cm3": 4.14, "volume_Å3_per_atom": 13.01, "magnetic_order": "none", "formation_energy_with_spin_orbit_eV_per_atom": -1.641, "band_gap_with_spin_orbit_eV": 4.07, "least_direct_gap_with_spin_orbit_eV": 4.2, "dimensions_of_bonding": 3, "is_polar": false, "nearest_neighbours_Å": {"H–O": 0.99, "S–O": 1.47, "Sn–F": 2.13, "Sn–O": 2.18}, "neighbours": {"Sn1": "2 O at 2.18 and 2.35 Å and 4 F (3 at 2.27 to 2.45 and 1 at 2.81 Å)", "Sn2": "2 F at 2.13 and 2.18 Å and 3 O (1 at 2.30, 1 at 2.54 and 1 at 2.69 Å) [2 more O at 2.99 to 3.02 Å]", "H1 and H2": "1 O at 0.99 Å, facing 1 O at 1.65 to 1.71 Å (O–H···O 170 to 171°)", "S": "4 O at 1.47 to 1.50 Å", "O1 and O2": "1 S at 1.47 to 1.49 Å and 1 Sn at 2.35 to 2.54 Å (S–O–Sn 126 to 138°)", "O3": "1 S at 1.48 Å", "O4": "1 S at 1.50 Å and 2 Sn at 2.30 and 2.69 Å", "O5": "2 H at 0.99 Å (106° apart) and 1 Sn at 2.18 Å", "F1": "3 Sn (1 at 2.13, 1 at 2.27 and 1 at 2.81 Å, the nearest two 151° apart)", "F2": "3 Sn (1 at 2.18, 1 at 2.43 and 1 at 2.45 Å)"}, "shortest_distances_of_other_pairs_Å": {"Sn–Sn": 3.87}, "lowest_mixture_of_other_formulas": [{"formula": "SnO2", "space_group": "P4_2/mnm", "share_of_atoms": 0.283, "formation_energy_eV_per_atom": -1.953, "structure_is_from": "the Materials Project"}, {"formula": "Sn(SO4)2·2H2O", "space_group": "P2_1/c", "share_of_atoms": 0.271, "formation_energy_eV_per_atom": -1.391}, {"formula": "(H3O)2SnF6·4H2O", "space_group": "P2_1/c", "share_of_atoms": 0.199, "formation_energy_eV_per_atom": -1.515, "structure_is_by_analogy": true}, {"formula": "Sn2OF5", "space_group": "C2/m", "share_of_atoms": 0.196, "formation_energy_eV_per_atom": -2.537, "structure_is_from": "the Materials Project"}, {"formula": "S", "share_of_atoms": 0.051}], "energy_above_that_mixture_meV_per_atom": 81}, "measured": ["Measured: volume 13.54 Å³/atom (diffraction)."], "notes_on_the_results": {"notes": ["Through its 2 O and 4 F, Sn1 shares edges with 3 Sn, and corners with 2 Sn (Sn–F–Sn 126 to 151°) and 1 S. Through its 3 O and 2 F, Sn2 shares edges with 2 Sn, and corners with 2 Sn (Sn–F–Sn 126 to 151°) and 3 S. Through its 4 O, S shares corners with 4 Sn.", "The formation energy is relative to grey Sn, H₂ molecules, orthorhombic S₈, O₂ molecules and F₂ molecules.", "The relaxed crystal is itself among the listed phases, one from the Materials Project, and the Materials Project or the COD lists a sample in its space group.", "No moments survive from a start with parallel spins.", "The band gap is indirect, from the zone-boundary point k = (0.5, 0, 0) to a point near k = (0.34, 0, −0.47). The least direct gap lies at a point near k = (0.37, 0, −0.35). Here k is in the reciprocal axes of the conventional cell."]}, "run_times": {"relaxation_and_ground_state": ["The learned potential PET-MAD, first guess at the structure, which DFT may not use (48 atoms): 22 s on 4 vCPUs (AMD EPYC).", "r²SCAN+rVV10 single point, 2 runs (48 atoms): 8 s (12 k-points) and 20 s (16 k-points, spin-polarised) on 16 vCPUs (AMD EPYC).", "r²SCAN+rVV10 relaxation, 2 runs (48 atoms): 26 s (64 k-points, 2 steps) and 47 s (16 k-points, 11 steps) on 16 vCPUs (AMD EPYC).", "r²SCAN+rVV10 single point with band energies, 3 runs (48 atoms, 16 k-points): from 21 s (bands at 27 k-points) to 30 s (bands at 69 k-points) on 16 vCPUs (AMD EPYC), summing to 75 s.", "r²SCAN+rVV10+SOC single point with band energies (48 atoms, 12 k-points, bands at 16 k-points): 40 s on 16 vCPUs (AMD EPYC).", "Together these used 59 vCPU-minutes."]}}